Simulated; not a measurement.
{"formula": "Ca2RuO4", "space_group": "Cmce", "property": "relaxed structure and formation energy", "method": {"name": "r²SCAN", "program": "dft", "known_error": "On oxides and halides in our tests, it missed measured formation enthalpies by 0.07 eV per atom and volumes by 1% on average."}, "notes": ["A learned potential took the relaxation's first steps, and DFT finished it. No distortion of lower symmetry was looked for, except any that an order of spins or orbitals brings, so the crystal may be unstable against one.", "The hull is built from a list of measured and predicted phases of these elements, in the same method. Most of those were relaxed by a learned potential and then loosely by DFT, which in a few left the potential's cell as it was.", "In our tests the cohesive energies of 22 transition metals missed by 0.4 eV per atom on average, and a compound carries its elements' errors in proportion.", "The states at the Fermi level are averaged over about 0.1 eV.", "A label such as O1 counts that element's sites, in the structure's order.", "The formation energy is relative to fcc Ca, hcp Ru and O₂ molecules.", "A real form can lie above another if it is made at high pressure or temperature. DFT can also misrank two forms, as r²SCAN puts rutile above anatase, and hcp Co above bcc.", "Without a U, r²SCAN can turn an insulating oxide or halide with moments into a metal.", "The calculation leaves out spin–orbit coupling, which is strong on Ru, and can change or remove the moments, and with them the order and any gap.", "r²SCAN can give a metal moments that are too large, or that the real one lacks, and can choose the wrong order."], "caution": "Some of these results are doubtful; see the notes after them.", "values": {"formation_energy_eV_per_atom": -2.373, "energy_above_hull_meV_per_atom": 29, "cohesive_energy_eV_per_atom": 5.49, "band_gap_eV": 0.0, "states_at_fermi_level_per_eV_per_atom": 0.18, "unenhanced_sommerfeld_coefficient_mJ_per_K2_per_mol_of_atoms": 0.42, "density_g_per_cm3": 4.68, "volume_Å3_per_atom": 12.42, "magnetic_order": "ferromagnetic", "kind_of_order_is_decided_in_this_method": false, "net_moment_μB_per_formula_unit": 2.0, "dimensions_of_bonding": 3, "is_polar": false, "nearest_neighbours_Å": {"Ru–O": 1.93, "Ca–O": 2.26}, "neighbours": {"Ca": "7 O (1 at 2.26, 2 at 2.35 and 4 at 2.65 Å) [2 more O at 3.04 Å]", "Ru": "6 O (4 at 1.93 and 2 at 2.06 Å) [RuO₆ octahedron]", "O1": "1 Ru at 2.06 Å and 5 Ca (1 at 2.26 and 4 at 2.65 Å)", "O2": "2 Ru at 1.93 Å (150° apart) and 2 Ca at 2.35 Å"}, "shortest_distances_of_other_pairs_Å": {"Ca–Ru": 3.26, "Ca–Ca": 3.58, "Ru–Ru": 3.74}, "lowest_mixture_of_other_formulas": [{"formula": "CaRuO3", "space_group": "Pnma", "share_of_atoms": 0.714, "formation_energy_eV_per_atom": -2.075, "structure_is_from": "the Materials Project"}, {"formula": "CaO", "space_group": "Fm-3m", "share_of_atoms": 0.286, "formation_energy_eV_per_atom": -3.219, "structure_is_from": "the Materials Project"}], "energy_above_that_mixture_meV_per_atom": 29}, "measured": ["Measured on Ca2RuO4 (Pbca): volume 12.69 Å³/atom (diffraction)."], "structure": {"cell": {"a": 12.458, "b": 5.284, "c": 5.285}, "sites": [["Ca", "8d", 0.3471, 0, 0], ["Ru", "4a", 0, 0, 0], ["O", "8d", 0.1653, 0, 0], ["O", "8f", 0, 0.1836, 0.3162]], "relaxed_in": "r²SCAN", "before_relaxation": {"source": "a calculated one from the Materials Project", "space_group": "Cmce", "cell": {"a": 12.61, "b": 5.335, "c": 5.338}, "sites": [["Ca", "8d", 0.3464, 0, 0], ["Ru", "4a", 0, 0, 0], ["O", "8d", 0.1659, 0, 0], ["O", "8f", 0, 0.1811, 0.3187]]}}, "notes_on_the_results": {"notes": ["Another structure of this formula, a measured one (COD 1526044) in space group Pbca, lies 9 meV per atom below the crystal. That structure has a formation energy of −2.381 eV per atom and 12.7 Å³ per atom, and is listed with 28 atoms in its primitive cell. On its own mesh of k-points, that structure's gap is 0.6 eV in r²SCAN (a full calculation may find another magnetic order, and a gap that differs by about 1 eV).", "The relaxed crystal is itself among the listed phases, one from the Materials Project, and the Materials Project or the COD lists a sample in its space group.", "The magnetic order is undecided, since the lowest states are too close to rank with confidence.", "Its electrons could fill whole bands, but these overlap the next by at least 0.80 eV."]}, "run_times": {"relaxation_and_ground_state": ["r²SCAN single point, 4 runs (14 atoms): from 12 s (160 k-points, light settings) to 46 s (192 k-points, spin-polarised, light settings) on 4 vCPUs, summing to 2.0 min.", "r²SCAN single point, 14 runs (spin-polarised): from 11 s (14 atoms, 160 k-points, light settings) to 44 min (56 atoms, 192 k-points) on 16 vCPUs, summing to 52 min.", "r²SCAN relaxation, 3 runs (spin-polarised): from 75 s (14 atoms, 200 k-points, 6 steps) to 74 min (56 atoms, 192 k-points, 7 steps) on 16 vCPUs (AMD EPYC), summing to 86 min.", "r²SCAN relaxation (56 atoms, 60 k-points, spin-polarised, 8 steps): 78 min on 32 vCPUs (Intel Xeon).", "r²SCAN relaxation, with its SCF unconverged (56 atoms, 60 k-points, spin-polarised, 4 steps): 18 min on 16 vCPUs (AMD EPYC).", "r²SCAN single point with band energies, 2 runs (14 atoms, 768 k-points, spin-polarised): 27 s (bands at 8 k-points) and 81 s (bands at 220 k-points) on 16 vCPUs.", "Together these used 84 vCPU-hours."]}}